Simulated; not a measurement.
{"formula": "Ni9Cu2Ga", "space_group": "P4/mmm", "property": "plasma frequency and Fermi velocity", "method": {"name": "r²SCAN", "program": "The DFT code and BoltzTraP2 26.3.1", "known_error": "In our tests on 28 metals, its plasma frequencies missed the measured ones by 13% in the median and were mostly too high, most of all in the magnets Fe and FeSn, at 1.7 and 2.6 times the measured."}, "notes": ["BoltzTraP2 interpolated the bands from 980 irreducible k-points. The sums over the Fermi surface are at 300 K, without spin–orbit coupling. The plasma frequency is Drude's, unscreened. All electrons are taken to have one mean free path λ, which isn't calculated. Correlations that make electrons heavier are left out.", "These are the figures of the magnetic order that is given, and can change much with that order.", "The remaining notes are on the crystal's structure and ground state.", "r²SCAN can give a metal moments that are too large, or that the real one lacks, and can choose the wrong order."], "structure": {"cell": {"a": 3.514, "c": 10.516}, "sites": [["Ni", "1a", 0, 0, 0], ["Ni", "2e", 0, 0.5, 0.5], ["Ni", "2g", 0, 0, 0.3344], ["Ni", "4i", 0, 0.5, 0.1691], ["Cu", "2h", 0.5, 0.5, 0.3351], ["Ga", "1c", 0.5, 0.5, 0]], "relaxed_in": "r²SCAN", "starting_structure": "a calculated one from the Alexandria database"}, "values": {"plasma_frequency_eV": 4.99, "rms_fermi_velocity_1e5_m_per_s": 3.77, "resistivity_times_mean_free_path_1e-16_ohm_m2": 9.03, "lowest_plasma_frequency_eV": 4.87, "highest_plasma_frequency_eV": 5.04, "resistivity_times_mean_free_path_along_best_axis_1e-16_ohm_m2": 8.7, "resistivity_times_mean_free_path_along_worst_axis_1e-16_ohm_m2": 9.76, "spin_polarisation_of_current_percent": 48}, "ground_state": {"method": "r²SCAN", "program": "dft", "energy_above_hull_meV_per_atom": 42, "magnetic_order": "ferromagnetic"}, "notes_on_the_results": {"notes": ["The plasma frequency is 5.04 eV in the ab plane and 4.87 along c, with a root mean square of 4.99.", "The resistivity times λ is 8.70 × 10⁻¹⁶ Ω m² in the ab plane and 9.76 along c, with a harmonic mean of 9.03.", "The mean plasma frequency is 4.28 eV for the majority spin and 2.55 eV for the minority spin, which add in squares. In these sums the two spins have 0.20 and 0.53 states per eV and atom, with root-mean-square velocities of 6.21 and 2.26 × 10⁵ m/s. With one relaxation time, the current's spin polarisation is 48%, in favour of the majority spin."]}, "run_times": {"this_property": ["r²SCAN single point with band energies, 10 runs (12 atoms, 726 k-points, spin-polarised): from 23 s (bands at 72 k-points) to 51 s (bands at 320 k-points) on 16 vCPUs (AMD EPYC), summing to 6.0 min.", "BoltzTraP2, band interpolation and Boltzmann transport, 4 runs (12 atoms, 26 bands): from 41 s (72 irreducible k-points) to 47 s (371 irreducible k-points) on 4 vCPUs (AMD EPYC), summing to 3.0 min.", "Together these used 1.8 vCPU-hours."]}}